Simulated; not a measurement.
{"formula": "HfRuGe", "space_group": "P-62m", "property": "phonon-limited electrical resistivity", "method": {"name": "An attempt at harmonic phonons and their coupling to the electrons by linear response in PBEsol, with spin–orbit coupling", "program": "dft", "known_error": "In our tests on 16 heavy metals it gave 0.6 to 1.3 times the measured resistivities, and typically 0.85 times."}, "notes": ["The second relaxation has no spin–orbit coupling.", "It's in PBEsol since we don't run r²SCAN's linear response with spin–orbit coupling.", "The remaining notes are on the crystal's structure and ground state.", "A real form can lie above another if it is made at high pressure or temperature. DFT can also misrank two forms, as r²SCAN puts rutile above anatase, and hcp Co above bcc."], "values": {"resistivity_300K_microohm_cm": null}, "structure": {"cell": {"a": 6.712, "c": 3.735}, "sites": [["Hf", "3f", 0.4143, 0, 0], ["Ru", "3g", 0.7539, 0, 0.5], ["Ge", "1a", 0, 0, 0], ["Ge", "2d", "1/3", "2/3", 0.5]], "relaxed_in": "r²SCAN", "starting_structure": "a calculated one from the Materials Project"}, "ground_state": {"method": "r²SCAN", "program": "dft", "energy_above_hull_meV_per_atom": 20, "magnetic_order": "none"}, "notes_on_the_results": {"notes": ["No value is given. In PBEsol it has an imaginary harmonic phonon, of 8.2i meV at q = (0.5, 0, 0.33) in the reciprocal axes of the cell that is given. The crystal may distort, or be held by its atoms' own motion, or the functional may be wrong. In that phonon, Ru has 51% of the atoms' mean square displacement, Ge 37% and Hf 13%. That displacement is 50% along c and 50% in the plane of a and b. Of the mean square motion between Ru and its nearest neighbours (Ge), 3% is along the bonds and the rest across them. For the linear response, the crystal was first relaxed again in PBEsol, where its volume is 1.6% smaller.", "The remaining notes are on the crystal's structure and ground state.", "The crystal lies 20 meV per atom above another structure of this formula, one built by analogy with a form of ZrRuGe, in space group Ima2."]}, "run_times": {"this_property": ["PBEsol single point, 2 runs (9 atoms): 7 s (96 k-points) and 23 s (832 k-points) on 4 vCPUs.", "PBEsol relaxation (9 atoms, 360 k-points, 6 steps): 23 s on 4 vCPUs (Intel Xeon).", "PBEsol+SOC DFPT electron–phonon coupling with its ground state, Boltzmann resistivity and Eliashberg equations, stopped early after an imaginary phonon (9 atoms, 324 k-points, 12-point q-mesh): 11 min on 60 vCPUs (AMD EPYC).", "Together these used 11 vCPU-hours."]}}